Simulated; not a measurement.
{"formula": "CdHPO3", "space_group": "R-3", "property": "spin–orbit splittings at the band edges", "method": {"name": "r²SCAN with spin–orbit coupling", "program": "dft", "known_error": "In our tests on 11 semiconductors with no atom heavier than tellurium, r²SCAN's split-off energies were typically 5% under the measured ones (in Carrier and Wei, arXiv:cond-mat/0403409), while its gaps are usually too narrow, and its spin splittings have had only one test against measurement (Sakano et al., arXiv:1205.3005)."}, "notes": ["The bands, and so the gap, were made self-consistent with spin–orbit coupling, with no atom moved.", "The crystal has an inversion, which with time reversal keeps every level twofold, so no band's spins are split.", "Coordinates of k are in the reciprocal axes of the conventional cell.", "The remaining notes are on the crystal's structure and ground state.", "The gap in r²SCAN is typically 20 to 30% too narrow, by our tests."], "structure": {"cell": {"a": 13.575, "c": 8.393}, "sites": [["Cd", "18f", 0.0488, 0.271, 0.0937], ["H", "18f", 0.022, 0.9092, 0.3839], ["P", "18f", 0.0218, 0.1876, 0.7133], ["O", "18f", 0.0123, 0.732, 0.3636], ["O", "18f", 0.0322, 0.8527, 0.1221], ["O", "18f", 0.0888, 0.8488, 0.7203]], "relaxed_in": "r²SCAN", "starting_structure": "a measured one from the Crystallography Open Database"}, "values": {"r²SCAN_gap_without_the_coupling_eV": 4.17, "r²SCAN_gap_with_the_coupling_eV": 4.16, "valence_top_at": "near k = (0.17, 0, 0.67)", "conduction_bottom_at": "Γ", "valence_spin_splitting_meV": 0, "valence_spin_splitting_coefficient_α_eV_Å": 0, "conduction_spin_splitting_meV": 0, "conduction_spin_splitting_coefficient_α_eV_Å": 0}, "ground_state": {"method": "r²SCAN", "program": "dft", "energy_above_hull_meV_per_atom": 0, "magnetic_order": "none"}, "notes_on_the_results": {"notes": ["Without the coupling, neither edge is a threefold level that lies clear of the other bands, so no split-off energy is given."]}, "run_times": {"this_property": ["r²SCAN+SOC single point with band energies (36 atoms, 3×3×3 k-mesh, with a search for the band edges over many further k-points): 31 s on 16 vCPUs (AMD EPYC)."]}}